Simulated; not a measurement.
{"formula": "HfPt8", "space_group": "I4/mmm", "property": "plasma frequency and Fermi velocity", "method": {"name": "r²SCAN", "program": "The DFT code and BoltzTraP2 26.3.1", "known_error": "In our tests on 28 metals, its plasma frequencies missed the measured ones by 13% in the median and were mostly too high, most of all in the magnets Fe and FeSn, at 1.7 and 2.6 times the measured."}, "notes": ["BoltzTraP2 interpolated the bands from 938 irreducible k-points. The sums over the Fermi surface are at 300 K, without spin–orbit coupling. The plasma frequency is Drude's, unscreened. All electrons are taken to have one mean free path λ, which isn't calculated. Correlations that make electrons heavier are left out."], "structure": {"cell": {"a": 8.431, "c": 3.96}, "sites": [["Hf", "2a", 0, 0, 0], ["Pt", "8h", 0.3357, 0.3357, 0], ["Pt", "8i", 0.3316, 0, 0]], "relaxed_in": "r²SCAN", "starting_structure": "a calculated one, made by putting other elements into a structure from the Materials Project or the Crystallography Open Database and relaxing it with the learned potential PET-OMat"}, "values": {"plasma_frequency_eV": 5.82, "rms_fermi_velocity_1e5_m_per_s": 4.62, "resistivity_times_mean_free_path_1e-16_ohm_m2": 7.91, "lowest_plasma_frequency_eV": 5.68, "highest_plasma_frequency_eV": 6.09, "resistivity_times_mean_free_path_along_best_axis_1e-16_ohm_m2": 7.43, "resistivity_times_mean_free_path_along_worst_axis_1e-16_ohm_m2": 8.18}, "ground_state": {"method": "r²SCAN", "program": "dft", "energy_above_hull_meV_per_atom": 0, "magnetic_order": "none"}, "notes_on_the_results": {"notes": ["The plasma frequency is 5.68 eV in the ab plane and 6.09 along c, with a root mean square of 5.82. On their own k-mesh, these sums have 0.95 states per eV and atom at the Fermi level.", "The resistivity times λ is 8.18 × 10⁻¹⁶ Ω m² in the ab plane and 7.43 along c, with a harmonic mean of 7.91."]}, "run_times": {"this_property": ["r²SCAN single point with band energies, 2 runs (9 atoms, 320 k-points): 24 s (bands at 78 k-points) and 31 s (bands at 150 k-points) on 4 vCPUs (AMD EPYC).", "r²SCAN single point with band energies, 5 runs (9 atoms, 320 k-points): from 15 s (bands at 357 k-points) to 27 s (bands at 938 k-points) on 16 vCPUs, summing to 93 s.", "BoltzTraP2, band interpolation and Boltzmann transport, 4 runs (9 atoms, 6 bands): from 9 s (78 irreducible k-points) to 14 s (938 irreducible k-points) on 4 vCPUs (Intel Xeon), summing to 45 s.", "Together these used 31 vCPU-minutes."]}}